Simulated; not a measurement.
{"formula": "Li4P2O7", "space_group": "P2_1/c", "property": "electric field gradients and quadrupole couplings", "method": {"name": "r²SCAN", "program": "dft", "known_error": "In our tests on 74 crystals, 83 quadrupole couplings of various elements lay typically 10% from the measured ones, and within 25% four times in five, though small ones can be far off."}, "notes": ["The gradients are for atoms at rest. Vzz is the tensor's principal value of largest size. A coupling is the size of eQVzz/h, for the isotope's tabulated quadrupole moment Q (Stone, IAEA, INDC(NDS)-0833, 2021). A site's number counts its element's sites in the structure's order.", "The remaining notes are on the crystal's structure and ground state.", "The gap in r²SCAN is typically 20 to 30% too narrow, by our tests."], "caution": "Some of these results are doubtful; see the notes after them.", "values": {"sites": {"Li1": {"Vzz_1e21_V_per_m2": -0.194, "asymmetry": 0.81, "Vzz_axis": "at 24° to its shortest bond (to O)", "isotope": "7Li", "quadrupole_coupling_size_MHz": 0.188, "highest_NQR_line_MHz": 0.103}, "Li2": {"Vzz_1e21_V_per_m2": -0.066, "asymmetry": 0.32, "Vzz_axis": "at 18° to its shortest bond (to O)", "isotope": "7Li", "quadrupole_coupling_size_MHz": 0.064, "highest_NQR_line_MHz": 0.033}, "Li3": {"Vzz_1e21_V_per_m2": 0.081, "asymmetry": 0.66, "Vzz_axis": "at 77° to its shortest bond (to O)", "isotope": "7Li", "quadrupole_coupling_size_MHz": 0.078, "highest_NQR_line_MHz": 0.042}, "Li4": {"Vzz_1e21_V_per_m2": -0.122, "asymmetry": 0.39, "Vzz_axis": "towards a neighbouring O", "isotope": "7Li", "quadrupole_coupling_size_MHz": 0.118, "highest_NQR_line_MHz": 0.06}, "P1": {"Vzz_1e21_V_per_m2": 6.66, "asymmetry": 0.22}, "P2": {"Vzz_1e21_V_per_m2": 6.56, "asymmetry": 0.13}, "O1": {"Vzz_1e21_V_per_m2": 8.49, "asymmetry": 0.05, "isotope": "17O", "quadrupole_coupling_size_MHz": 5.26, "highest_NQR_line_MHz": 1.58}, "O2": {"Vzz_1e21_V_per_m2": 8.34, "asymmetry": 0.11, "isotope": "17O", "quadrupole_coupling_size_MHz": 5.16, "highest_NQR_line_MHz": 1.55}, "O3": {"Vzz_1e21_V_per_m2": 8.44, "asymmetry": 0.07, "isotope": "17O", "quadrupole_coupling_size_MHz": 5.23, "highest_NQR_line_MHz": 1.57}, "O4": {"Vzz_1e21_V_per_m2": 8.53, "asymmetry": 0.07, "isotope": "17O", "quadrupole_coupling_size_MHz": 5.28, "highest_NQR_line_MHz": 1.58}, "O5": {"Vzz_1e21_V_per_m2": 8.5, "asymmetry": 0.1, "isotope": "17O", "quadrupole_coupling_size_MHz": 5.26, "highest_NQR_line_MHz": 1.58}, "O6": {"Vzz_1e21_V_per_m2": 8.61, "asymmetry": 0.11, "isotope": "17O", "quadrupole_coupling_size_MHz": 5.33, "highest_NQR_line_MHz": 1.59}, "O7": {"Vzz_1e21_V_per_m2": 12.8, "asymmetry": 0.51, "isotope": "17O", "quadrupole_coupling_size_MHz": 7.9, "highest_NQR_line_MHz": 2.27}}}, "structure": {"cell": {"a": 5.172, "b": 13.865, "c": 9.413, "beta": 123.2}, "sites": [["Li", "4e", 0.1002, 0.1075, 0.4318], ["Li", "4e", 0.1447, 0.718, 0.9481], ["Li", "4e", 0.2573, 0.1745, 0.9532], ["Li", "4e", 0.2618, 0.5582, 0.4401], ["P", "4e", 0.4352, 0.0519, 0.2637], ["P", "4e", 0.4426, 0.6667, 0.7619], ["O", "4e", 0.1382, 0.0692, 0.255], ["O", "4e", 0.1444, 0.6886, 0.7488], ["O", "4e", 0.2796, 0.2214, 0.596], ["O", "4e", 0.2956, 0.6124, 0.1071], ["O", "4e", 0.3863, 0.0533, 0.088], ["O", "4e", 0.4083, 0.6705, 0.5904], ["O", "4e", 0.4495, 0.0574, 0.6642]], "relaxed_in": "r²SCAN", "starting_structure": "a measured one from the Crystallography Open Database"}, "ground_state": {"method": "r²SCAN", "program": "dft", "energy_above_hull_meV_per_atom": 0, "magnetic_order": "none"}, "notes_on_the_results": {"notes": ["Where the asymmetry is near 1, Vzz's sign and axis say little."]}, "run_times": {"this_property": ["r²SCAN single point with electric field gradients (52 atoms, 72 k-points): 21 s on 16 vCPUs (Intel Xeon)."]}}